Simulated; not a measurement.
{"series": "Knocking F off a surface that it ends, along the normal (class: group IV)", "what_changes": "the material, its face and the atom", "about": "These values are gathered from the members' own records, and the series may have further members that aren't given here. A pair of members is compared in the methods that have both. The methods disagree on it if two put it in opposite orders, each by more than any stated margin, and it's otherwise too close to tell if one is within that margin. Signs are counted likewise. A percentage is null where the mean size is within the margin. Agreement between methods doesn't show that they're right.", "quantities": [{"quantity": "the least kick that takes it off, in eV", "methods_and_checks": ["Molecular dynamics in r²SCAN in VASP, on few k-points, with each threshold found to within 3%. Where surfaces are compared, each has one site, chosen for its few bonds to the host, and beside a foreign atom if any is. It needn't be the easiest site. A group's atoms all get the same velocity, and the threshold for a recoil of just one of them could be quite different. A sample was searched again in other functionals. Three thresholds in r²SCAN were checked against electron-beam damage. A threshold's largest part is the energy to free an atom, which was checked by 24 elements' cohesive energies, without zero-point or spin–orbit terms. In r²SCAN those are a mean of 0.36 eV (6%) off, and the differences between elements 0.51 eV (25%), of which 94% have the right sign. The three thresholds meet the marks that were set beforehand, but those differences miss theirs, of 20%, so a comparison between elemental solids is rough."], "members": [{"member": "Si(100)-(2×1), with one F on each dimer atom: F from atom 76, with 1 bond to Si", "r²SCAN": 6.78}, {"member": "Si(111), with one F on each top Si atom: F from atom 63, with 1 bond to Si", "r²SCAN": 6.66}]}, {"quantity": "the frozen removal energy, in eV", "methods_and_checks": ["In VASP, on few k-points. The energy to take the kicked atoms far away with every atom frozen, theirs and the slab's, as single points on the r²SCAN structure. The slab and the free atoms are each neutral, and each the lowest that a few starting spins led to. The other methods start from r²SCAN's electronic states, and only rVV10 has long-range dispersion. Nothing relaxes, so it's more than a desorption energy. It can't be measured."], "members": [{"member": "Si(100)-(2×1), with one F on each dimer atom: F from atom 76, with 1 bond to Si", "r²SCAN": 5.72, "r²SCAN+rVV10": 5.76, "PBEsol": 6.09, "RPBE": 5.5, "HSE06": 5.61}, {"member": "Si(111), with one F on each top Si atom: F from atom 63, with 1 bond to Si", "r²SCAN": 5.72, "r²SCAN+rVV10": 5.77, "PBEsol": 6.1, "RPBE": 5.5, "HSE06": 5.6}], "agreement": {"margin": 0.1, "all methods": {"on_each_member's_sign": {"agree": 2, "disagree": 0}, "on_each_pair's_order": {"agree": 0, "disagree": 0, "too_close_to_tell": 1}}, "r²SCAN+rVV10 against r²SCAN": {"on_each_member's_sign": {"agree": 2, "disagree": 0}, "on_each_pair's_order": {"agree": 0, "disagree": 0, "too_close_to_tell": 1}, "mean_difference": 0.045, "mean_absolute_difference_as_percent_of_the_mean_size": 0.8, "mean_absolute_difference_in_changes_between_members_as_percent_of_their_mean_size": null}, "PBEsol against r²SCAN": {"on_each_member's_sign": {"agree": 2, "disagree": 0}, "on_each_pair's_order": {"agree": 0, "disagree": 0, "too_close_to_tell": 1}, "mean_difference": 0.375, "mean_absolute_difference_as_percent_of_the_mean_size": 6.6, "mean_absolute_difference_in_changes_between_members_as_percent_of_their_mean_size": null}, "RPBE against r²SCAN": {"on_each_member's_sign": {"agree": 2, "disagree": 0}, "on_each_pair's_order": {"agree": 0, "disagree": 0, "too_close_to_tell": 1}, "mean_difference": -0.22, "mean_absolute_difference_as_percent_of_the_mean_size": 3.8, "mean_absolute_difference_in_changes_between_members_as_percent_of_their_mean_size": null}, "HSE06 against r²SCAN": {"on_each_member's_sign": {"agree": 2, "disagree": 0}, "on_each_pair's_order": {"agree": 0, "disagree": 0, "too_close_to_tell": 1}, "mean_difference": -0.115, "mean_absolute_difference_as_percent_of_the_mean_size": 2.0, "mean_absolute_difference_in_changes_between_members_as_percent_of_their_mean_size": null}}}]}